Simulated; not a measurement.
{"formula": "C11H7Co2N3O7", "space_group": "P-1", "property": "magnetic ground state among collinear orders", "method": {"name": "r²SCAN+rVV10", "program": "dft", "known_error": "On insulators without a U in our tests, it told rightly whether a magnet has a net moment or is an antiferromagnet in 124 of 135, missed measured ordered moments by 0.4 μB on average, and gave an order to 9 of 22 that really have none. Its competing phases and elements may have used any of our builds. Put on one zero, their energies agreed within 0.13 meV per atom in nine of ten, but about one magnetic run in fifty ended in another state."}, "notes": ["The moments are spins alone, and a site's is that within a sphere whose radius is about 0.4 of its atom's shortest bond.", "A label such as Co1 counts that element's sites, in the structure's order.", "Without a U, the gap in r²SCAN+rVV10 of a compound with moments on an open d shell can be several times too narrow."], "caution": "Some of these results are doubtful; see the notes after them.", "structure": {"cell": {"a": 7.652, "b": 9.275, "c": 9.639, "alpha": 64.76, "beta": 88.07, "gamma": 73.77}, "sites": [["Co", "1a", 0, 0, 0], ["Co", "1f", 0.5, 0, 0.5], ["Co", "2i", 0.223, 0.2815, 0.1583], ["C", "2i", 0.1593, 0.537, 0.8292], ["C", "2i", 0.1789, 0.7512, 0.5665], ["C", "2i", 0.1971, 0.5845, 0.6647], ["C", "2i", 0.2126, 0.969, 0.3067], ["C", "2i", 0.218, 0.7961, 0.4141], ["C", "2i", 0.2365, 0.0024, 0.7444], ["C", "2i", 0.2504, 0.4639, 0.6088], ["C", "2i", 0.264, 0.676, 0.3587], ["C", "2i", 0.2763, 0.5109, 0.4536], ["C", "2i", 0.3125, 0.3864, 0.3884], ["C", "2i", 0.3911, 0.8131, 0.9499], ["O", "2i", -0.0066, 0.7579, 0.1322], ["O", "2i", 0.0538, 0.644, 0.8649], ["O", "2i", 0.1796, 0.0223, 0.1636], ["O", "2i", 0.2457, 0.0633, 0.3619], ["O", "2i", 0.2393, 0.388, 0.9255], ["O", "2i", 0.2457, 0.4399, 0.2496], ["O", "2i", 0.4004, 0.24, 0.475], ["N", "2i", 0.2274, 0.9301, 0.8974], ["N", "2i", 0.3939, 0.9344, 0.7046], ["N", "2i", 0.4947, 0.8128, 0.8372], ["H", "2i", 0.1118, 0.2617, 0.903], ["H", "2i", 0.0923, 0.6542, 0.1574], ["H", "2i", 0.1369, 0.8439, 0.6103], ["H", "2i", 0.13, 0.1052, 0.6625], ["H", "2i", 0.2665, 0.3339, 0.6845], ["H", "2i", 0.2931, 0.7131, 0.2403], ["H", "2i", 0.438, 0.7291, 0.0686]], "relaxed_in": "r²SCAN+rVV10", "starting_structure": "a measured one from the Crystallography Open Database"}, "values": {"magnetic_order": "ferrimagnetic", "kind_of_order_is_decided_in_this_method": false, "net_moment_μB_per_formula_unit": 3.0, "magnetisation_T": 0.12, "site_moments_μB": {"Co1": -2.58, "Co2": 2.55, "Co3": 2.55, "O4": 0.05, "O5": 0.04, "O6": 0.03, "O7": 0.03}, "list_of_orders": [{"order": "spins opposed in none of the Co2–Co3 pairs at 3.49 Å, all of the Co1–Co3 pairs at 4.26 Å, all of the Co3–Co3 pairs at 4.45 Å and all of the Co1–Co2 pairs at 6.05 Å", "energy_meV_per_magnetic_atom": -2.9}, {"order": "the ground state's order (spins opposed in none of the Co2–Co3 pairs at 3.49 Å, all of the Co1–Co3 pairs at 4.26 Å, none of the Co3–Co3 pairs at 4.45 Å and all of the Co1–Co2 pairs at 6.05 Å)", "energy_meV_per_magnetic_atom": -2.8}, {"order": "spins opposed in all of the Co2–Co3 pairs at 3.49 Å, all of the Co1–Co3 pairs at 4.26 Å, all of the Co3–Co3 pairs at 4.45 Å and none of the Co1–Co2 pairs at 6.05 Å", "energy_meV_per_magnetic_atom": -2.6}, {"order": "parallel spins", "energy_meV_per_magnetic_atom": 0}]}, "ground_state": {"method": "r²SCAN+rVV10", "program": "dft", "energy_above_hull_meV_per_atom": 179}, "notes_on_the_results": {"notes": ["By their coarse meshes of k-points, the list's energies can be several meV off.", "The crystal's relaxation moved far from the starting structure.", "The magnetic order is undecided, since the lowest states are too close to rank with confidence. One of them has opposed spins and no net moment, and the values are for another. Spins are parallel out to 3.49 Å, and opposed in all of the Co1–Co3 pairs at 4.26 Å and in none of the Co3–Co3 pairs at 4.45 Å.", "No state is clearly lower than this one, of those found from 19 collinear starts. The list's distances and energies, per Co, are from rougher runs with fewer k-points, on the structure relaxed from parallel spins. With the full k-points, and relaxed only where that promised a gain, this state lies 2.8 meV per Co below parallel spins. Relaxing this order promised next to no gain, so its structure is the one to which the parallel start relaxed. The list leaves out further states, from −2.5 up."]}}